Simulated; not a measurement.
{"formula": "Zr7S12", "space_group": "P-1", "property": "electric field gradients and quadrupole couplings", "method": {"name": "r²SCAN", "program": "dft", "known_error": "In our tests on 74 crystals, 83 quadrupole couplings of various elements lay typically 10% from the measured ones, and within 25% four times in five, though small ones can be far off."}, "caution": "Some of these results are doubtful; see the notes after them.", "values": {"sites": null}, "structure": {"cell": {"a": 7.314, "b": 9.64, "c": 12.302, "alpha": 80.42, "beta": 89.78, "gamma": 79.12}, "sites": [["Zr", "1a", 0, 0, 0], ["Zr", "1d", 0.5, 0, 0], ["Zr", "2i", 0.0787, 0.6673, 0.4964], ["Zr", "2i", 0.1688, 0.3264, 0.9979], ["Zr", "2i", 0.2527, 1.0034, 0.5008], ["Zr", "2i", 0.3184, 0.7253, 0.7342], ["Zr", "2i", 0.3344, 0.6669, 0.0116], ["Zr", "2i", 0.4185, 0.3392, 0.4985], ["S", "2i", 0.0301, 0.8635, 0.6264], ["S", "2i", 0.0578, 0.7524, 0.1242], ["S", "2i", 0.1109, 0.5846, 0.8796], ["S", "2i", 0.1311, 0.4704, 0.3781], ["S", "2i", 0.2011, 0.1964, 0.6212], ["S", "2i", 0.2287, 0.0841, 0.1206], ["S", "2i", 0.273, 0.9118, 0.8759], ["S", "2i", 0.2995, 0.8029, 0.383], ["S", "2i", 0.3639, 0.5223, 0.6289], ["S", "2i", 0.4027, 0.4107, 0.1259], ["S", "2i", 0.4341, 0.2487, 0.875], ["S", "2i", 0.4621, 0.1372, 0.3726]], "relaxed_in": "r²SCAN", "starting_structure": "a guess, made by putting other elements into another crystal's structure, and relaxing or resizing it with learned potentials"}, "ground_state": {"method": "r²SCAN", "program": "dft", "energy_above_hull_meV_per_atom": 10, "magnetic_order": "none"}, "notes_on_the_results": {"notes": ["The gradients are for atoms at rest. Vzz is the tensor's principal value of largest size, in 10²¹ V/m², and η its asymmetry. C_Q is the size of eQVzz/h, for ³³S, which has spin 3/2 and Q = −69.4 mb (Stone, IAEA, INDC(NDS)-0833, 2021). A site's number counts its element's sites in the structure's order. None is given as a value, since a gradient at S didn't settle.", "The gradient at S1 didn't settle, since its Vzz of about −0.27 changes by 0.15 on a coarser mesh of k-points.", "At S2, Vzz = ±0.67 and η = 0.98, so ³³S has C_Q = 1.12 MHz and its NQR line at 0.643 MHz. A coarser mesh of k-points changes it by 7%.", "At S3, Vzz = +2.44 towards a neighbouring Zr and η = 0.74, so ³³S has C_Q = 4.10 MHz and its NQR line at 2.23 MHz.", "At S4, Vzz = −0.52 at 89° to its shortest bond (to Zr) and η = 0.23, so ³³S has C_Q = 0.865 MHz and its NQR line at 0.436 MHz. A coarser mesh of k-points changes it by 16%.", "At S5, Vzz = +1.76 towards a neighbouring Zr and η = 0.83, so ³³S has C_Q = 2.96 MHz and its NQR line at 1.64 MHz.", "At S6, Vzz = −0.83 at 12° to its shortest bond (to Zr) and η = 0.17, so ³³S has C_Q = 1.39 MHz and its NQR line at 0.700 MHz.", "At S7, Vzz = +2.03 at 51° to its shortest bond (to Zr) and η = 0.68, so ³³S has C_Q = 3.41 MHz and its NQR line at 1.83 MHz.", "At S8, Vzz = −0.90 at 34° to its shortest bond (to Zr) and η = 0.38, so ³³S has C_Q = 1.50 MHz and its NQR line at 0.770 MHz. A coarser mesh of k-points changes it by 7%.", "At S9, Vzz = −1.11 towards a neighbouring Zr and η = 0.13, so ³³S has C_Q = 1.86 MHz and its NQR line at 0.931 MHz.", "At S10, Vzz = +2.18 at 61° to its shortest bond (to Zr) and η = 0.88, so ³³S has C_Q = 3.65 MHz and its NQR line at 2.05 MHz.", "At S11, Vzz = +1.00 towards a neighbouring Zr and η = 0.79, so ³³S has C_Q = 1.68 MHz and its NQR line at 0.923 MHz.", "At S12, Vzz = −0.72 at 16° to its shortest bond (to Zr) and η = 0.33, so ³³S has C_Q = 1.22 MHz and its NQR line at 0.619 MHz. A coarser mesh of k-points changes it by 14%.", "By Löwdin's projections, S10's p orbital along the axis of Vzz holds 1.54 electrons, and the two across it 1.58 each on average; S3's p orbital along the axis of Vzz holds 1.54 electrons, and the two across it 1.59 each on average; S7's p orbital along the axis of Vzz holds 1.53 electrons, and the two across it 1.58 each on average. These counts move charge from anions to cations, so they compare only between sites with like neighbours, and to about 0.03 electron. In our tests an imbalance of under 0.2 electron followed the gradient poorly.", "Vzz at other sites: Zr1 +4.19, Zr2 +3.71 (with η = 0.85, so of unsure sign), Zr3 −2.39, Zr4 −2.15, Zr5 −4.73, Zr6 −1.12, Zr7 −3.49, Zr8 +2.19 (with η = 0.84, so of unsure sign).", "At another element's site that isn't called unsure, a coarser mesh of k-points may change the gradient by up to a quarter, or by 0.04 × 10²¹ V/m² where it is small."]}, "run_times": {"this_property": ["r²SCAN single point with electric field gradients, 2 runs (38 atoms): 37 s (72 k-points) and 66 s (140 k-points) on 16 vCPUs (AMD EPYC).", "r²SCAN single point (38 atoms, 120 k-points): 87 s on 16 vCPUs (AMD EPYC).", "Together these used 51 vCPU-minutes."]}}